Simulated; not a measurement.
{"formula": "LiY(CN2)2", "space_group": "Pbcn", "property": "Seebeck coefficient against doping and temperature", "of": {"carriers": "electrons"}, "method": {"name": "Boltzmann equation at a constant relaxation time, on r²SCAN's bands with spin–orbit coupling", "program": "The DFT code and BoltzTraP2 26.3.1", "known_error": "In our only tests with gaps over 1 eV in r²SCAN, on three oxides and TiCoSb, whose gaps reach 2.2 eV, it fell short of all 14 measured coefficients, typically by a third. Our checks add no k-points between the lines that a note describes, so a value can occasionally be off by several times what they show, above all where many bands cross near an edge, as in a supercell."}, "notes": ["Each mass is that of one parabolic band with as many electrons and the same conductivity or Seebeck coefficient.", "The values without an axis are for grains of all orientations side by side.", "While one sign of carrier conducts, the coefficient depends on how the relaxation time changes with energy, and not on its length. The second set of values has scattering in proportion to the density of states, which in doped crystals missed measurements by more, nearly always falling short, and sometimes had the wrong sign.", "Doping only moves the Fermi level in the static crystal's bands, which is crude at 10²¹ per cm³. Phonon drag and polarons are left out, and whether the crystal can be so doped or so heated isn't calculated.", "The remaining notes are on the crystal's structure and ground state.", "The gap in r²SCAN is typically 20 to 30% too narrow, by our tests."], "caution": "Some of these results are doubtful; see the notes after them.", "structure": {"cell": {"a": 9.826, "b": 7.037, "c": 6.069}, "sites": [["Li", "4c", 0, 0.0999, 0.25], ["Y", "4c", 0, 0.6398, 0.25], ["C", "8d", 0.2465, 0.1105, 0.5788], ["N", "8d", 0.1281, 0.3967, 0.0726], ["N", "8d", 0.1229, 0.1169, 0.5846]], "relaxed_in": "r²SCAN", "starting_structure": "a calculated one from the Materials Project"}, "values": {"net_doping_per_cm3": [1e+18, 1e+19, 1e+20, 1e+21], "seebeck_coefficient_microvolt_per_K": {"300 K": [-643, -446, -258, -113], "600 K": [-756, -558, -362, -180], "900 K": [-802, -604, -406, -212]}, "seebeck_coefficient_with_scattering_by_density_of_states_microvolt_per_K": {"300 K": [-553, -356, -170, -45], "600 K": [-674, -476, -282, -120], "900 K": [-743, -545, -349, -169]}, "seebeck_coefficient_by_axis_microvolt_per_K": {"a": {"300 K": [-660, -462, -276, -136], "600 K": [-779, -580, -384, -197], "900 K": [-815, -617, -419, -221]}, "b": {"300 K": [-636, -438, -250, -100], "600 K": [-739, -541, -344, -161], "900 K": [-784, -586, -388, -195]}, "c": {"300 K": [-628, -430, -240, -82], "600 K": [-733, -535, -339, -162], "900 K": [-793, -595, -397, -210]}}, "conductivity_over_relaxation_time_1e18_per_ohm_m_s": {"300 K": [0.017, 0.17, 1.7, 14], "600 K": [0.014, 0.14, 1.4, 12], "900 K": [0.012, 0.12, 1.2, 11]}, "conductivity_over_relaxation_time_by_axis_1e18_per_ohm_m_s": {"a": {"300 K": [0.02, 0.2, 2.0, 20], "600 K": [0.019, 0.19, 1.9, 19], "900 K": [0.018, 0.18, 1.8, 17]}, "b": {"300 K": [0.017, 0.17, 1.6, 13], "600 K": [0.012, 0.12, 1.2, 10], "900 K": [0.0096, 0.096, 0.95, 8.5]}, "c": {"300 K": [0.014, 0.14, 1.3, 9.4], "600 K": [0.0093, 0.093, 0.91, 7.5], "900 K": [0.0073, 0.073, 0.72, 6.5]}}, "fermi_level_above_the_conduction_band_bottom_eV": {"300 K": [-0.12, -0.06, 0.0, 0.1], "600 K": [-0.32, -0.2, -0.08, 0.06], "900 K": [-0.54, -0.36, -0.18, 0.02]}, "conductivity_mass_in_electron_masses": {"300 K": [1.6, 1.7, 1.7, 2.0], "600 K": [2.1, 2.1, 2.1, 2.3], "900 K": [2.4, 2.4, 2.4, 2.6]}, "seebeck_mass_in_electron_masses": {"300 K": [3.2, 3.2, 3.4, 4.2], "600 K": [3.8, 3.8, 3.9, 4.0], "900 K": [3.6, 3.6, 3.6, 3.6]}, "highest_power_factor_over_relaxation_time_1e10_W_per_m_K2_s": {"300 K": 18, "600 K": 40, "900 K": 49}, "doping_at_that_power_factor_per_cm3": {"300 K": 1e+21, "600 K": 1e+21, "900 K": 1e+21}, "seebeck_coefficient_at_that_power_factor_microvolt_per_K": {"300 K": -113, "600 K": -180, "900 K": -212}, "gap_of_these_bands_eV": 4.02}, "ground_state": {"method": "r²SCAN", "program": "dft", "energy_above_hull_meV_per_atom": 15, "magnetic_order": "none"}, "notes_on_the_results": {"notes": ["The bands have a gap of 4.02 eV, against a gap of 4.03 eV without spin–orbit coupling.", "Within 0.3 eV of their bottom, the conduction bands have minima at the zone-boundary point k = (0, 0, 0.5) (one valley, shared by 2 bands), at Γ (one valley, 0.04 eV higher), at the zone-boundary point k = (0.5, 0.5, 0) (one valley, 0.14 eV higher), at Γ (one valley, 0.20 eV higher) and further off at other points. Here k is in the reciprocal axes of the conventional cell. Valleys with a barrier of under 15 meV between them count as one. Where two bands cross, the interpolation can make the crossing look like a valley.", "The sums count the calculated bands' states within 1.2 eV of the band edges, with BoltzTraP2's limit on the Fermi function's argument (fd._FD_XMAX) set to 60. For the second set, our script finds the mean squared velocity at each energy in bins of 0.005 meV, on up to eight randomly shifted k-meshes.", "BoltzTraP2 interpolated the bands from 532 k-points that symmetry leaves distinct, and misses further points near the edges by about 2 meV. The crystal's lattice planes lie up to 9.8 Å apart, so each k-point near a band edge was put on a line of 12 across the zone, at right angles to those planes. As a check, the sums were repeated with lines of half as many, and with a Fourier series that is smoother from one line to the next, each time with other random shifts. That changes the given tables of Seebeck coefficients and conductivities by 4% or less, with a coefficient's size taken as at least 86 μV/K and at most 500.", "The highest power factor is sought among the dopings of 10¹⁷ to 10²¹ per cm³ that give the coefficient the carriers' own sign, and leave the Fermi level within 0.5 eV of the gap. At 300, 600 and 900 K it is still rising at one of those limits.", "The remaining notes are on the crystal's structure and ground state.", "An estimate puts this formula's other structure higher. It rests on a stored DFT result in the DFT code's r²SCAN+rVV10, shifted by a fit to the scale of the DFT code's r²SCAN. Only the shift depends on a structure that a learned potential relaxed."]}, "run_times": {"this_property": ["r²SCAN+SOC single point with band energies, 3 runs (32 atoms, 24 k-points): from 25 s (bands at 24 k-points) to 67 s (bands at 129 k-points) on 16 vCPUs (AMD EPYC), summing to 2.3 min.", "r²SCAN+SOC single point with band energies, 2 runs (32 atoms, 24 k-points): 8.2 min (bands at 168 k-points) and 25 min (bands at 169 k-points) on 16 vCPUs (Intel Xeon).", "BoltzTraP2, band interpolation and Boltzmann transport, 3 runs (32 atoms, 23 bands): from 46 s to 49 s (both of those: 532 irreducible k-points) on 4 vCPUs (Intel Xeon), summing to 2.4 min.", "BoltzTraP2, band interpolation and search for valleys (32 atoms, 23 bands, 201 irreducible k-points): 3 s on 4 vCPUs (AMD EPYC).", "Together these used 9.7 vCPU-hours."]}}